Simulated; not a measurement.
{"film": "amorphous AlN", "gas": "O₂", "method": "Plane-wave PAW DFT in VASP 6.6.1, at Γ, in fixed periodic cells with one neutral molecule or atom of the gas. The learned potential PET-MAD-S 1.6, with D3, proposed the sites and paths, and chose the optimiser's steps. It knows no spin, so it was shown N₂ in place of O₂. The search can therefore miss places where O₂ takes an electron from the film or reacts with it. Any structure here was then relaxed on r²SCAN+rVV10's own forces, with a cutoff of 400 eV and VASP's standard PAW datasets for most non-metals. Those settings also gave the vibrations, and leave multiple bonds such as N₂'s about 1% too long. Energies are single points at those structures, with more accurate datasets and a cutoff of 600 eV, in r²SCAN+rVV10, rev-vdW-DF2, PBE0-D3(BJ) and r²SCAN. The last lacks long-range dispersion, and any of them may prefer another site or path than the first's. O₂ is held in its triplet. Energies have no zero-point or thermal term, unless they say so.", "cells": "The film is modelled by 6 periodic cells, with no surface, which were chosen from 12 for a low energy and a wide gap. First the learned potential PET-MAD-S 1.6 quenched them from the melt at a median of about 100 K/ps, with springs to keep hot anions from pairing. r²SCAN, in an earlier build of our DFT code, then aged each by keeping whichever of over 100 local disturbances lowered it, and r²SCAN+rVV10 relaxed it to zero stress. This case tried 5 of them, with their atoms relaxed again in VASP.", "check_against_measurements": "This case has no verdict of its own. r²SCAN+rVV10's medians, with zero-point energy, were compared with measurements by marks that were set beforehand. For He, Ne, H₂, O₂, Ar and N₂ in plain, melt-quenched amorphous SiO₂ they're 0.07 eV from silica glass's heats of solution on average, and five bind too strongly. That passes the mark of 0.1 eV, but is 64% of their mean size, so it shows little more than that they're small. SiO₂ of ordinary density that was built by bond switching does the same.", "known_errors": "These are in r²SCAN+rVV10, with percentages of the values' mean size. A case's cells scatter by 0.12 eV (33%) on average, as a standard deviation, so a median of five is itself rough. In cells of 22 films, nearly all of light elements, eight k-points, relaxing at the final settings, or single points in a second code (our DFT code) each moved the value by at most 0.006 eV (under 2%) on average, as did eight copies of the cell with one molecule, in the learned potential. A harder search from another seed found a site more than 0.05 eV lower in 1 of 30 cells, by 0.38 eV (57% of that one).", "film_alone": {"atoms_in_a_cell": {"Al": 54, "N": 54}, "density_g_per_cm3": 3.12, "median_gap_at_Γ_eV": {"r²SCAN+rVV10": 2.69, "rev-vdW-DF2": 2.27, "PBE0-D3(BJ)": 4.21, "r²SCAN": 2.74}}, "definitions": "A cell's energy of solution is that of moving one molecule or atom from the vacuum to the lowest site found in that cell, and is negative where it binds. The gas has to stay whole, with no new covalent bond, though it may bind to a metal's ion, and H₂O, NH₃, HF and H₂ to any cation.", "cells_with_a_value": 0, "doubts": ["Some of these results are doubtful; see the notes after them."], "free_gas_in_r²SCAN+rVV10": {"bonds_Å": [1.224], "wavenumbers_per_cm": [1640]}, "notes_on_the_results": {"doubts": ["The gas broke up or bonded to the film in r²SCAN+rVV10's runs at 10 of 10 sites. Those runs are left out. Many starts force it into tight places, so that share isn't a likelihood. Such a reaction could hold it more tightly, or carry it through in another form.", "There is no value in cells 1, 2, 3, 4 and 5. The gas reacted at each site that r²SCAN+rVV10 tried."]}, "run_times": ["r²SCAN+rVV10 relaxation and vibrations of the free gas, in VASP (2 atoms): 442 s on 16 vCPUs (AMD EPYC).", "single points in r²SCAN+rVV10, then rev-vdW-DF2, then r²SCAN, then PBE0-D3(BJ), in VASP, 6 runs (2 to 108 atoms): 340 to 1,229 s each on 16 vCPUs (AMD EPYC, Intel Xeon).", "r²SCAN+rVV10 relaxation of the film alone, in VASP, 5 runs (108 atoms): 91 to 207 s each on 16 vCPUs (AMD EPYC, Intel Xeon).", "the search for sites and paths with the learned potential PET-MAD-S 1.6, 5 runs (110 atoms): 1,064 to 1,419 s each on 16 vCPUs (AMD EPYC).", "r²SCAN+rVV10 relaxation of the gas at a site, in VASP, 10 runs (110 atoms): 437 to 1,335 s each on 16 vCPUs (AMD EPYC, Intel Xeon)."]}